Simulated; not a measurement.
{"formula": "Ge3SeS2", "space_group": "P2_1/m", "property": "surface energy and band edges", "of": {"face": "(0 0 1)", "termination": "S, with Ge at 1.24 Å beneath it as cut"}, "method": {"name": "r²SCAN+rVV10 on a slab, with HSE06 for the band edges that are marked so", "program": "dft", "known_error": "In our tests on ten faces, ionisation energies were on average 0.4 eV off in HSE06 and 0.8 in r²SCAN, and up to 1.1 and 1.7 too low (MgO), and seven faces' affinities 0.3 and 0.4 eV off on average, and up to 0.9 and 1.2; the surface energy is untested."}, "notes": ["Layers, chains or molecules can stay where the learned potential left them, with forces under the limit, so the outer atoms' moves are unsure.", "The cut breaks only long contacts, 9.4 Ge–S (3.11 Å) per nm², for the two new faces together.", "The slab is bare and stoichiometric. A learned potential (PET-OMat) chose its cut and starting positions, from which r²SCAN+rVV10 relaxed it, with its middle held. A reconstruction may have been missed."], "caution": "The crystal's structure or ground state is in some doubt; see the notes after the results.", "values": {"surface_energy_J_per_m2": 0.3, "ionisation_energy_eV": 5.02, "electron_affinity_eV": 4.43, "ionisation_energy_hse06_eV": 5.16, "electron_affinity_hse06_eV": 4.27, "gap_at_face_eV": 0.6, "tensile_surface_stress_averaged_over_directions_N_per_m": 0.4, "outer_atoms_move_out_from_slab_middle_A": {"S": -0.03}}, "structure": {"cell": {"a": 5.785, "b": 3.664, "c": 12.435, "beta": 98.87}, "sites": [["Ge", "2e", 0.1215, 0.25, 0.1519], ["Ge", "2e", 0.255, 0.25, 0.4931], ["Ge", "2e", 0.3393, 0.25, 0.8312], ["Se", "2e", 0.5227, 0.25, 0.2841], ["S", "2e", 0.7333, 0.25, 0.9491], ["S", "2e", 0.9478, 0.25, 0.6117]], "relaxed_in": "r²SCAN+rVV10", "starting_structure": "a calculated one from the Alexandria database", "slab": {"atoms": 24, "thickness_A": 24.6, "surface_cell": {"a": 3.66, "b": 5.79, "gamma": 90.0}}}, "ground_state": {"method": "r²SCAN+rVV10", "program": "dft", "energy_above_hull_meV_per_atom": 64, "magnetic_order": "none"}, "notes_on_the_results": {"notes": ["Another cut of this face gives 0.29 J/m², as the mean of its two sides.", "The remaining notes are on the crystal's structure and ground state.", "At its size, the gap in r²SCAN+rVV10 is typically 20 to 40% too narrow, by our tests, and can be under half the real one."]}, "run_times": {"this_property": ["The learned potential PET-OMat, first guess at the structure, which DFT may not use (12 atoms): 12 s on 4 vCPUs (AMD EPYC).", "The learned potential PET-OMat, screening and relaxations of candidate slabs, 3 runs (at most 128 atoms): from 30 s (1 face) to 4.3 min (13 faces) on 16 vCPUs, summing to 5.8 min.", "r²SCAN+rVV10 relaxation in a fixed cell, 8 runs (cell with vacuum): from 13 s (12 atoms, 28 k-points, 7 steps) to 65 s (60 atoms, 14 k-points, 6 steps) on 16 vCPUs (AMD EPYC), summing to 4.2 min.", "r²SCAN+rVV10 single point, 10 runs: from 8 s (12 atoms, 144 k-points) to 42 s (60 atoms, 16 k-points, cell with vacuum) on 16 vCPUs (AMD EPYC), summing to 3.0 min.", "r²SCAN+rVV10 single point, 6 runs: from 10 s (12 atoms, 15 k-points, cell with vacuum) to 31 s (24 atoms, 10 k-points, cell with vacuum) on 4 vCPUs (AMD EPYC), summing to 1.8 min.", "r²SCAN+rVV10 single point with band energies, 4 runs (cell with vacuum): from 22 s (24 atoms, 40 k-points, bands at 33 k-points) to 74 s (60 atoms, 16 k-points, bands at 21 k-points) on 16 vCPUs (AMD EPYC), summing to 2.7 min.", "r²SCAN+rVV10 single point with band energies (12 atoms, 70 k-points, bands at 1 k-point): 10 s on 4 vCPUs (AMD EPYC).", "HSE06 single point with band energies (12 atoms, 70 k-points, bands at 6 k-points): 30 s on 16 vCPUs (AMD EPYC).", "HSE06 single point, 4 runs (cell with vacuum): from 17 s (12 atoms, 15 k-points) to 2.0 min (36 atoms, 10 k-points) on 16 vCPUs (AMD EPYC), summing to 3.7 min.", "Together these used 5.5 vCPU-hours.", "These runs were for 4 cuts of its faces together."]}}